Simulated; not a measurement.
{"formula": "TlAc2InO6", "space_group": "P2_1/c", "property": "Bader charges", "method": {"name": "r²SCAN, with Bader's analysis of the density", "program": "our DFT code", "known_error": "In our tests on over 100 crystals, our DFT code's and VASP's mean charges of an element differed by 0.01 e in the median, and by about 0.3 e at most, in perchlorates, where our DFT code's match a calculation with all the electrons."}, "notes": ["A Bader charge is not an oxidation state: in a salt it's usually smaller, and in an alloy it also counts how the atoms share the space.", "Our own script averages the atoms' charges, and gives any maximum of the density on a bond between two like atoms of a non-metal or metalloid to those atoms.", "The values leave out spin–orbit coupling.", "The remaining notes are on the crystal's structure and ground state.", "The gap of an oxide of Zn, Cd, In or tetravalent Sn in r²SCAN is often half the real one."], "structure": {"cell": {"a": 5.916, "b": 6.133, "c": 10.323, "beta": 124.96}, "sites": [["Tl", "2a", 0, 0, 0], ["In", "2d", 0.5, 0, 0.5], ["Ac", "4e", 0.2355, 0.0537, 0.7496], ["O", "4e", 0.1492, 0.1943, 0.4454], ["O", "4e", 0.2493, 0.706, 0.4419], ["O", "4e", 0.3623, 0.0418, 0.2562]], "relaxed_in": "r²SCAN", "starting_structure": "a calculated one from the Alexandria database"}, "values": {"mean_charges_e": {"Tl": 1.55, "In": 1.92, "Ac": 2.28, "O": -1.34}, "mean_basin_volumes_Å3": {"Tl": 15.1, "In": 11.4, "Ac": 21.4, "O": 14.0}}, "ground_state": {"method": "r²SCAN", "program": "our DFT code", "energy_above_hull_meV_per_atom": 3, "magnetic_order": "none"}, "run_times": {"this_property": ["Our DFT code, r²SCAN single point with Bader charges (20 atoms, 126 k-points): 28 s on 16 vCPUs (Intel Xeon)."]}}